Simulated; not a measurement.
{"formula": "Sc2Au4ZnSn", "space_group": "R-3m", "property": "orbital make-up of the electronic states", "method": {"name": "r²SCAN, with Löwdin's projections of the states", "program": "our DFT code", "known_error": "In our tests on 61 crystals, our DFT code and VASP agreed within 0.05 eV on a centre and 1 point on a share nine times in ten, but another choice of orbitals often changes a share by 10 to 60% of itself, and typically moves a centre by 0.1 eV, or by 0.3 for an early metal's d and 0.7 for a metal's p."}, "notes": ["Our DFT code projects the states on free atoms' orbitals, made orthogonal by Löwdin's method, and our own script averages over energy, so counts and shares are approximate.", "A shell's centre is the mean energy of the middle 80% of its filled states, over all its element's atoms, and its marks are the means around their 10% and 90% points. Its count includes its share of the bonds, so a formally empty shell has one too.", "In our tests against measurement (in arXiv:1505.05245 and arXiv:2007.11150), r²SCAN put the d states of Zn and Cd 1.6 to 3.2 eV too high.", "Energies are from the Fermi level, and states are counted down to −12 eV, or −17 for Sc 3d, Zn 3d, Sn 5s and Sn 5p. A shell may have gaps between its marks, so its centre is a mean and needn't be a level. Weight in a distant band can pull a mark far out, and the centre too.", "Densities of states are of both spins, and are converged to about 5%, except beside narrow peaks and in dips. Those at the Fermi level are averaged over about 0.1 eV, so beside a steep edge they take in its tail.", "The rest of the states lies in shells that aren't named, such as most elements' outer s, or in no orbital, as between the atoms. Most metals' empty p shells aren't projected on, so their neighbours' counts and shares take in part of that weight.", "The d shell of Sc is wide enough to take in part of the neighbours' states, so its weight in the filled states and at the Fermi level can be too high.", "These states are calculated without spin–orbit coupling, which would split Au 5d and Sn 5p."], "structure": {"cell": {"a": 4.693, "c": 23.228}, "sites": [["Sc", "6c", 0, 0, 0.2483], ["Au", "6c", 0, 0, 0.1164], ["Au", "6c", 0, 0, 0.3675], ["Zn", "3a", 0, 0, 0], ["Sn", "3b", 0, 0, 0.5]], "relaxed_in": "r²SCAN", "starting_structure": "a calculated one from the Alexandria database"}, "values": {"filled_shells": {"Sc 3d": {"electrons_per_atom": 2.0, "centre_eV": -2.65, "lower_mark_eV": -6.4, "upper_mark_eV": -0.3}, "Au 5d": {"electrons_per_atom": 9.7, "centre_eV": -5.1, "lower_mark_eV": -6.3, "upper_mark_eV": -3.8}, "Zn 3d": {"electrons_per_atom": 10.0, "centre_eV": -7.61, "lower_mark_eV": -7.8, "upper_mark_eV": -6.7}, "Sn 5s": {"electrons_per_atom": 1.6, "centre_eV": -7.86, "lower_mark_eV": -10.0, "upper_mark_eV": -2.5}, "Sn 5p": {"electrons_per_atom": 3.3, "centre_eV": -3.58, "lower_mark_eV": -6.8, "upper_mark_eV": -0.7}}, "states_at_the_fermi_level_per_eV_per_atom": 0.44, "mean_states_per_eV_per_atom_in_ranges_from_the_fermi_level": {"−1.5 to 0 eV": 0.39, "−0.3 to 0 eV": 0.39, "0 to 0.3 eV": 0.36, "0 to 1.5 eV": 0.39}, "shares_at_the_fermi_level_percent": {"Sc 3d": 52, "Au 5d": 9, "Sn 5p": 8, "Sn 5s": 1, "the rest": 30}, "states_at_the_fermi_level_per_eV_per_atom_of_its_element": {"Sc 3d": 0.92, "Au 5d": 0.077, "Zn 3d": 0.007, "Sn 5s": 0.019, "Sn 5p": 0.28}}, "ground_state": {"method": "r²SCAN", "program": "our DFT code", "energy_above_hull_meV_per_atom": 81, "magnetic_order": "none"}, "notes_on_the_results": {"notes": ["Within 1.5 eV of the Fermi level the density of states, per eV and atom and averaged over about 0.1 eV, is highest (0.75) at the upper end of that range. Within 1.5 eV of the Fermi level it is lowest (0.28) at +0.50 eV."]}, "run_times": {"this_property": ["Our DFT code, r²SCAN single point with density of states (8 atoms, 9×9×9 k-mesh, 16×16×16 k-mesh for the density of states): 31 s on 16 vCPUs (AMD EPYC)."]}}